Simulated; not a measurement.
{"fragment": "CH3N", "formula": "CH3N", "face": "NiSi₂(111)", "about": "Part of a network of reactions for the thermal atomic layer deposition of NiSi2 on itself. The slab was cut from the crystal at rev-vdW-DF2's lattice (a = 5.437 Å), and is 10.9 Å thick, with its lowest 50% of atoms held and Si outermost. In rev-vdW-DF2 it had the lowest surface energy of 18 endings of 9 low-index faces that aren't polar, each in its smallest cell, at chemical potentials midway between those of the film's equilibria with its two neighbouring solids. In rev-vdW-DF2's tests of this slab with Cl, CO and an adatom, a finer k-mesh than the energies' moved an energy of adsorption by up to 0.02 eV (2.5%), a wider cell (where the site was the same) by 0.009 eV (1.1%), and more held layers by 0.01 eV (1.2%), where the percentages are of those energies' mean size.", "method": "Plane-wave PAW DFT. rev-vdW-DF2 made the structures and vibrations, from starts that learned potentials proposed, and r²SCAN+rVV10, optB88-vdW and RPBE are single points on those structures. optB88-vdW is close kin to rev-vdW-DF2, so their agreement shows little, and RPBE has no dispersion, so it binds large fragments too weakly. A star marks what is adsorbed. Each fragment is alone in its cell on a clean face, where a film that grows is crowded and rough. Energies are electronic, with no zero-point energy unless they say so. The slab is Ni36Si72, with its lowest 54 atoms held, in a cell of 1.15 nm² by 27.5 Å, with a dipole correction. Its k-mesh is 2×2 shifted for structures and 3×3 shifted for energies, which are extrapolated from a Gaussian smearing of 0.2 eV. Each energy had a search for lower electronic states. rev-vdW-DF2's also tested for a magnet, and the other methods have spin only where it found one. Free molecules and solids were relaxed in rev-vdW-DF2 too, in cells and meshes of their own, and each method has one cutoff for them and the slab. Atoms count as bonded within 1.22 times the sum of their covalent radii plus 0.1 Å, and hollows of different stacking aren't told apart. Wavenumbers are with the slab held still, so by the reduced mass the stretch of a bond to one of its atoms is too low, by up to about half where that atom is much the lighter.", "search": "The learned potential PET-MAD relaxed 40 starts, which were made by docking it at random sites. It then tried 16 changes to the lowest. Another learned potential relaxed 96 more starts. DFT relaxed 4 of the proposed structures.", "known_errors": ["Against 9 binding energies of H, O and small molecules on Ru, Rh and Ir, derived from measurements, the mean absolute error was 0.33 eV (29% of the mean size) in rev-vdW-DF2, 0.49 (43%) in r²SCAN+rVV10, 0.33 (29%) in optB88-vdW and 0.29 (25%) in RPBE. In rev-vdW-DF2, all of them were too strong. RPBE's error is mostly that of NH₃ and two alkanes, which it binds too weakly or not at all. In rev-vdW-DF2, 7 differences between them of over 0.2 eV (0.61 on average) were 25% off, and 100% had the right sign. So rev-vdW-DF2 missed our pass mark (0.2 eV and 25%, with differences under 50% off and 85% right in sign). Trends between faces are barely tested. No measured case had a halogen, a precursor or a large ligand, or was on Mo or a compound.", "A random 75 early fragments were searched again, about three times as hard and from another seed. In rev-vdW-DF2 that found a state over 0.1 eV lower (3% of a mean formation energy) in 6 of them, by at most 0.8 eV. The larger ones among them had had about 50 to 65 starts on PET-MAD, where later ones have 112."], "first_starts_that_became_something_else_on_PET-MAD": {"HCN* + 2 H*": 2}, "formation_energy_eV": {"reaction": "CH4(g) + NH3(g) → CH3N* + 2 H2(g)", "rev-vdW-DF2": 1.3, "r²SCAN+rVV10": 1.61, "optB88-vdW": 1.17, "RPBE": 2.02, "range": "0.85 eV, 56% of their mean size (0.44 eV without RPBE)", "signs": "agree"}, "in_rev-vdW-DF2": {"bonded": "N to 1 Ni and 2 Si", "bonds_to_the_slab_Å": {"N5–Si(s)": [1.88, 1.88], "N5–Ni(s)": [2.11]}, "own_bonds_Å": {"C1–H2": 1.1, "C1–H3": 1.1, "C1–H4": 1.1, "C1–N5": 1.48}, "bader_charge_e": -1.26, "bader_charges_e": {"C1": 0.3, "H2": 0.02, "H3": 0.01, "H4": 0.01, "N5": -1.62}, "work_function_eV": {"clean": 4.74, "with_it": 4.42}, "d_band_centre_of_the_bonded_atoms_when_clean_eV": -2.67, "largest_move_of_a_slab_atom_Å": 0.36, "wavenumbers_cm-1": "138 159 173 332 357 415 1010 1077 1108 1389 1426 1436 2916 2984 2989", "poses_and_their_eV_above_it_on_the_structures_mesh": [["N to 1 Ni and 2 Si", 0.0], ["N to 1 Ni and 1 Si", 0.17], ["N to 1 Si", 0.34]], "structure_Å": "C1 0.00 0.00 2.33; H2 0.00 -0.74 3.14; H3 0.89 0.64 2.44; H4 -0.89 0.64 2.44; N5 0.00 -0.71 1.03; Ni(s) 0.00 0.21 -0.87; Si(s) -1.63 -1.10 0.19; Si(s) 1.63 -1.10 0.18"}, "run_times": ["a search for a fragment's poses with the learned potential PET-MAD (113 atoms): 173 s on 16 vCPUs (AMD EPYC).", "relaxations with a learned potential, and not DFT (113 atoms): 6 s on one shared H100.", "rev-vdW-DF2 relaxation of a slab, 5 runs (108 to 113 atoms): 33 to 466 s each on 16 vCPUs (AMD EPYC, Intel Xeon).", "rev-vdW-DF2 single point on a slab, with a search for lower electronic states, 3 runs (108 to 113 atoms): 26 to 305 s each on 16 vCPUs (AMD EPYC).", "r²SCAN+rVV10 single point on a slab, with a search for lower electronic states, 2 runs (108 to 113 atoms): 128 to 931 s each on 16 vCPUs (AMD EPYC, Intel Xeon).", "optB88-vdW single point on a slab, with a search for lower electronic states, 2 runs (108 to 113 atoms): 47 to 176 s each on 16 vCPUs (AMD EPYC, Intel Xeon).", "RPBE single point on a slab, with a search for lower electronic states, 2 runs (108 to 113 atoms): 45 to 49 s each on 16 vCPUs (AMD EPYC).", "rev-vdW-DF2 force constants of an adsorbate by finite differences in the DFT code (113 atoms): 2,331 s on 16 vCPUs (Intel Xeon)."]}